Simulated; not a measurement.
{"formula": "Pd5AuTe", "space_group": "P4/mmm", "property": "electric field gradients and quadrupole couplings", "method": {"name": "r²SCAN", "program": "our DFT code", "known_error": "These runs use's own PAW data, which differ from the ground state's."}, "notes": ["The gradients are for atoms at rest. Vzz is the tensor's principal value of largest size. A coupling is the size of eQVzz/h, for the isotope's tabulated quadrupole moment Q (Stone, IAEA, INDC(NDS)-0833, 2021). A site's number counts its element's sites in the structure's order.", "Spin–orbit coupling is left out, which can move the gradients at and beside Au and Te. In our tests it moved some heavy elements' by next to nothing, and Bi's in Bi₂Se₃ by over half."], "caution": "Some of these results are doubtful; see the notes after them.", "structure": {"cell": {"a": 4.021, "c": 7.453}, "sites": [["Pd", "1a", 0, 0, 0], ["Pd", "4i", 0, 0.5, 0.2678], ["Au", "1c", 0.5, 0.5, 0], ["Te", "1b", 0, 0, 0.5]], "relaxed_in": "r²SCAN", "starting_structure": "a calculated one from the Alexandria database"}, "values": {"sites": {"Pd1": {"Vzz_1e21_V_per_m2": 0.56, "asymmetry": 0.0, "isotope": "105Pd", "quadrupole_coupling_size_MHz": 8.95, "highest_NQR_line_MHz": 2.68}, "Pd2": {"Vzz_1e21_V_per_m2": -4.73, "asymmetry": 0.46, "isotope": "105Pd", "quadrupole_coupling_size_MHz": 75.5, "highest_NQR_line_MHz": 21.8}, "Au": {"Vzz_1e21_V_per_m2": 0.98, "asymmetry": 0.0, "Vzz_axis": "along c", "isotope": "197Au", "quadrupole_coupling_size_MHz": 12.9, "highest_NQR_line_MHz": 6.46}, "Te": {"Vzz_1e21_V_per_m2": -4.05, "asymmetry": 0.0}}}, "ground_state": {"method": "r²SCAN", "program": "our DFT code", "energy_above_hull_meV_per_atom": 3, "magnetic_order": "none"}, "notes_on_the_results": {"notes": ["By Löwdin's projections in our DFT code, Au's d orbitals hold 9.75 electrons, and dxy + dx²−y² − (dxz + dyz)/2 − dz² is 0.00, with z along the axis of Vzz. These counts move charge from anions to cations, so they compare only between sites with like neighbours, and to about 0.03 electron. A positive imbalance makes Vzz more positive, but uneven p orbitals, which aren't counted, often outweigh it.", "The gradient at Pd1 and Pd2 is what is left of large parts that cancel. In our repeats of gradients over 0.3 × 10²¹ V/m² that passed our other checks, our DFT code's and VASP's sizes differed by over a quarter at 3 of 36 sites of Pd.", "The gradient at Au is less sure than the known error says. Those of linear gold(I) were 11 to 38% too small, and those of square-planar gold(III) up to 1.9 mm/s off, most of all where the measured one is near zero.", "At Pd1, Pd2 and Te, a coarser mesh of k-points may change the gradient by up to a quarter, or by 0.04 × 10²¹ V/m² where it is small."]}, "run_times": {"this_property": ["Our DFT code, r²SCAN single point with electric field gradients (7 atoms, 3,200 k-points): 2.0 min on 4 vCPUs (Intel Xeon).", "Our DFT code, r²SCAN single point with electric field gradients on a coarser k-mesh as a check (7 atoms, 1,452 k-points): 70 s on 4 vCPUs (Intel Xeon).", "Our DFT code, r²SCAN single point (7 atoms, 720 k-points): 23 s on 4 vCPUs (AMD EPYC).", "Together these used 14 vCPU-minutes."]}}